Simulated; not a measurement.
{"material": "amorphous SiO₂/largely crystalline HfO₂ with an oxide layer of 75% Mo and 25% Gd", "family": "dipole layers between amorphous silica and largely crystalline hafnia", "design": {"dopant": "Mo", "codopant": "Gd", "share": 25}, "added_cations_1e14_per_cm2": {"Gd": 1.81, "Mo": 5.44}, "method": "Learned potentials made this structure. NEP89 quenched the two films, and PET-MAD relaxed them, and then, with every mass set to 25 u, melted the middle of the stack at 5000 K, held it at 3200 K for 4.5 ps, cooled it to 1400 K in 9 ps and then to 100 K, and relaxed it. r²SCAN in VASP at 420 eV (PAW, Γ point, dipole correction) then relaxed it for up to 12 steps, towards 0.12 eV/Å. Atoms tagged 0 stayed where the potentials put them, and those tagged 2 moved as one body. A threshold shift is the vacuum step of a blank, which is the same stack with a layer of HfO₂, less this stack's. The learned potential is poor for open 4f shells, so it melted Y in place of Gd, and only the DFT relaxation tells the two apart. There Gd is trivalent, with its 4f electrons held in the core, so their levels are left out of the gap. Our DFT code has no PAW file of Eu, Gd or Yb with 4f in the core, so VASP calculated these cells. The undoped ones are our DFT code's.", "check_against_measurements": "This method missed its check: for six elements, differences between mean shifts were 0.32 V off, where 0.25 was allowed and predicting no change gives 0.44. That supports a large change's direction, and not its size. The other quantities are unchecked. Measured with Gd alone, in other stacks: about −0.35 V from a cap of unknown dose, though +0.11 V without the gate's silicon overlayer (Caraveo-Frescas et al., Applied Physics Letters, 2012). No measured shift was compared for Mo.", "limits": "There is no silicon channel, gate metal or fixed charge, and the layer was put at the interface by hand. The potentials have no explicit long-range electrostatics. PET-MAD's energies favour large dipoles more than r²SCAN's do, so it probably exaggerates differences between layers. The slab's free faces can set its gap. The melt's height is fixed by an assumed volume for each oxide, which the added thickness mostly repeats.", "note": "This is one small glass. Its step scatters from glass to glass by 0.6 to 1.2 V, depending on the layer, so only the mean of many is a prediction. A state's shares are of its weight inside VASP's PAW spheres, and another division would give other shares.", "zero_of_the_shifts": "The blank only adds HfO₂ to HfO₂, which should shift nothing, yet its vacuum step lies 0.26 ± 0.05 V from that of the stack with no layer, for an unknown cause. So the zero of these shifts is unsure by about that much, and those from the blank were mostly more negative than the measured ones.", "threshold_shift_of_all_cells_V": {"mean": -0.372, "standard_error": 0.076, "cells": 127, "mean_from_the_stack_with_no_layer": -0.111}, "r2SCAN": {"vacuum_step_hafnia_less_silica_eV": -1.134, "slab_gap_eV": 2.164, "highest_filled_state_shares": {"Si": 0.0, "O": 0.98, "Hf": 0.0, "Mo": 0.02, "Gd": 0.0}, "lowest_empty_state_shares": {"Si": 0.0, "O": 0.27, "Hf": 0.03, "Mo": 0.7, "Gd": 0.0}, "threshold_shift_V": -0.271, "largest_force_left_eV_per_angstrom": 0.243, "dopants": {"Gd": {"effective_coordination_number": 6.57, "oxygen_bond_angstrom": 2.32, "share_of_its_oxygens_on_Si": 0.0, "share_of_its_oxygens_on_Hf": 0.64}, "Mo": {"effective_coordination_number": 4.11, "oxygen_bond_angstrom": 1.792, "share_of_its_oxygens_on_Si": 0.17, "share_of_its_oxygens_on_Hf": 0.33}}, "Si_O_Si_bridges": 46, "oxygens_on_one_Si": 4, "O_O_bonds": 0}, "structure_from_the_learned_potentials": {"cell_angstrom": [10.5, 10.5, 30.0], "elements": "Si O Si O O Si Si O Si O O O O Si O Si O O O O Si O Si O O Si Si Si O O O O Si O O Si O O O Si O O O Si O Si O O O O O O O Si Si O O O O O O O Si Si Si O Si O O Si O O O Hf O O O Hf Hf O Hf O O O O O O O O O O Hf O O O Hf O O O Hf O O O O O Hf O O O Hf O Hf O Hf Hf O Hf O O O O O Hf Hf O Hf Hf O O O Hf O Hf Hf O O Hf O O O Hf O Hf Hf O O O Mo O O O O O Mo O O O O O O Mo O O Mo Gd Mo Mo O O O O O Gd", "tags": "00001100011011111111101000011110101011010100110101001100111000000000110012211121221212212221111111212211222122122122121112221111221221122122211111111111111111111111111111111", "positions_angstrom": [[4.75, 7.036, 8.485], [2.42, 5.132, 5.739], [0.911, 1.338, 6.004], [9.968, 1.146, 5.235], [8.175, 0.724, 11.893], [7.364, 5.687, 9.13], [4.015, 5.354, 6.117], [6.361, 6.863, 8.695], [9.177, 10.267, 5.668], [10.28, 8.142, 9.729], [5.548, 0.891, 11.894], [8.077, 5.046, 7.837], [2.094, 4.275, 12.38], [4.247, 0.92, 10.937], [6.606, 4.608, 10.08], [8.977, 7.812, 10.604], [3.118, 4.518, 10.02], [7.25, 5.602, 12.47], [4.565, 1.026, 9.348], [2.148, 8.733, 9.274], [1.701, 4.686, 9.254], [4.184, 5.686, 7.725], [3.124, 8.522, 10.548], [8.884, 2.545, 7.95], [4.571, 6.675, 5.328], [6.017, 2.934, 6.092], [1.333, 4.062, 6.332], [6.896, 1.505, 12.514], [2.548, 7.803, 11.876], [4.812, 4.424, 12.028], [3.998, 9.832, 18.975], [9.097, 10.41, 7.308], [0.536, 4.056, 11.932], [2.568, 8.235, 5.348], [3.53, 9.995, 11.083], [8.727, 3.839, 6.976], [8.02, 9.106, 10.373], [7.111, 1.0, 9.509], [7.56, 3.459, 5.887], [8.739, 6.094, 12.953], [10.188, 4.301, 6.339], [7.048, 3.06, 12.162], [1.618, 2.688, 5.498], [0.97, 7.788, 8.7], [1.35, 6.221, 8.875], [8.231, 0.207, 10.366], [4.386, 8.223, 7.424], [0.11, 2.58, 12.564], [6.209, 0.022, 7.343], [9.656, 0.679, 9.727], [0.701, 8.116, 7.166], [10.209, 9.089, 5.147], [0.557, 4.096, 10.29], [3.391, 3.86, 11.479], [6.171, 10.5, 5.713], [0.667, 1.459, 7.603], [8.484, 6.404, 10.013], [3.393, 2.228, 11.371], [4.253, 7.502, 9.948], [5.818, 1.536, 5.252], [7.659, 10.104, 5.138], [1.819, 3.884, 7.854], [4.148, 8.184, 5.802], [5.887, 1.155, 8.453], [1.2, 8.951, 5.862], [4.926, 4.071, 5.699], [9.696, 1.158, 8.194], [5.078, 9.391, 5.212], [9.917, 5.063, 12.498], [6.409, 4.46, 11.692], [1.77, 10.483, 5.873], [5.759, 2.565, 7.662], [3.89, 5.719, 18.922], [4.275, 2.5, 24.438], [0.274, 9.504, 22.85], [6.644, 4.101, 21.116], [7.613, 4.6, 17.366], [5.249, 9.505, 20.739], [6.941, 7.75, 23.335], [9.44, 0.743, 20.968], [4.277, 5.999, 24.437], [3.132, 0.751, 24.86], [9.377, 4.288, 21.019], [5.574, 7.749, 24.807], [1.282, 5.881, 19.214], [0.277, 6.002, 22.849], [5.525, 9.503, 22.851], [9.066, 9.449, 19.265], [0.322, 4.25, 24.804], [8.051, 2.5, 23.046], [8.053, 6.001, 23.044], [2.515, 4.238, 19.415], [6.685, 7.946, 21.176], [1.159, 5.116, 14.882], [4.066, 4.152, 20.889], [5.106, 5.96, 20.656], [4.637, 3.736, 16.572], [1.374, 2.422, 19.307], [8.381, 4.251, 24.857], [0.035, 6.039, 20.775], [5.522, 2.502, 22.851], [3.133, 7.751, 24.859], [6.993, 1.303, 14.102], [1.396, 7.765, 21.139], [0.272, 2.499, 22.847], [9.526, 2.499, 24.434], [3.13, 4.251, 24.862], [9.071, 6.036, 19.304], [5.572, 4.249, 24.807], [9.529, 9.5, 24.438], [3.923, 2.41, 18.937], [9.526, 5.999, 24.435], [0.325, 0.752, 24.806], [7.945, 4.362, 19.514], [1.69, 4.251, 23.334], [2.803, 9.501, 23.047], [2.565, 0.765, 19.618], [5.525, 6.0, 22.85], [6.686, 0.756, 21.069], [6.795, 9.745, 15.893], [1.399, 4.236, 21.189], [8.383, 0.752, 24.862], [4.277, 9.501, 24.436], [6.94, 0.751, 23.336], [6.581, 6.045, 19.384], [0.068, 9.436, 20.74], [7.952, 7.717, 19.567], [2.098, 4.213, 17.32], [2.8, 2.501, 23.049], [2.804, 6.0, 23.047], [5.231, 2.49, 20.76], [5.573, 0.752, 24.809], [1.689, 0.75, 23.332], [5.297, 9.493, 17.414], [4.448, 7.849, 17.295], [8.052, 9.501, 23.054], [1.691, 7.75, 23.333], [2.03, 6.939, 16.849], [8.382, 7.748, 24.861], [0.324, 7.752, 24.806], [6.939, 4.25, 23.333], [9.372, 7.753, 21.053], [8.082, 0.724, 19.488], [10.458, 2.55, 20.77], [4.487, 0.836, 16.837], [9.097, 7.513, 12.205], [9.811, 5.685, 16.85], [5.238, 2.362, 17.392], [6.221, 6.016, 15.623], [3.556, 6.551, 14.463], [1.387, 9.667, 19.172], [6.537, 9.523, 19.007], [4.175, 7.772, 20.67], [2.995, 8.084, 13.728], [6.716, 2.097, 16.395], [8.959, 2.556, 19.283], [1.603, 8.663, 14.518], [4.246, 9.222, 14.013], [8.498, 0.703, 17.318], [8.666, 6.243, 14.57], [10.424, 1.888, 14.289], [1.421, 0.716, 21.254], [9.476, 2.955, 15.22], [7.835, 0.639, 15.686], [2.626, 7.737, 19.014], [1.032, 5.47, 16.529], [7.837, 6.026, 16.306], [1.433, 1.779, 15.014], [6.403, 2.416, 18.967], [7.778, 7.474, 17.317], [9.386, 0.308, 14.714], [4.097, 0.781, 21.024], [4.136, 5.926, 16.445]]}, "structure_after_r2SCAN": {"cell_angstrom": [10.5, 10.5, 30.0], "elements": "Si O Si O O Si Si O Si O O O O Si O Si O O O O Si O Si O O Si Si Si O O O O Si O O Si O O O Si O O O Si O Si O O O O O O O Si Si O O O O O O O Si Si Si O Si O O Si O O O Hf O O O Hf Hf O Hf O O O O O O O O O O Hf O O O Hf O O O Hf O O O O O Hf O O O Hf O Hf O Hf Hf O Hf O O O O O Hf Hf O Hf Hf O O O Hf O Hf Hf O O Hf O O O Hf O Hf Hf O O O Mo O O O O O Mo O O O O O O Mo O O Mo Gd Mo Mo O O O O O Gd", "tags": "00001100011011111111101000011110101011010100110101001100111000000000110012211121221212212221111111212211222122122122121112221111221221122122211111111111111111111111111111111", "positions_angstrom": [[4.75, 7.036, 8.485], [2.42, 5.132, 5.739], [0.911, 1.338, 6.004], [9.968, 1.146, 5.235], [8.172, 0.751, 11.892], [7.368, 5.689, 9.128], [4.015, 5.354, 6.117], [6.361, 6.863, 8.695], [9.177, 10.267, 5.668], [10.29, 8.151, 9.732], [5.54, 0.85, 11.864], [8.077, 5.046, 7.837], [2.083, 4.257, 12.382], [4.232, 0.911, 10.923], [6.609, 4.61, 10.078], [8.983, 7.821, 10.603], [3.114, 4.522, 10.021], [7.252, 5.605, 12.451], [4.556, 1.004, 9.335], [2.153, 8.752, 9.23], [1.699, 4.685, 9.252], [4.184, 5.686, 7.725], [3.102, 8.531, 10.518], [8.884, 2.545, 7.95], [4.571, 6.675, 5.328], [6.017, 2.934, 6.092], [1.333, 4.062, 6.332], [6.864, 1.496, 12.502], [2.424, 7.797, 11.79], [4.801, 4.444, 12.018], [3.842, 9.78, 18.881], [9.097, 10.41, 7.308], [0.524, 4.034, 11.93], [2.568, 8.235, 5.348], [3.503, 9.99, 11.084], [8.727, 3.839, 6.976], [8.029, 9.12, 10.386], [7.111, 1.001, 9.507], [7.56, 3.459, 5.887], [8.741, 6.096, 12.942], [10.188, 4.301, 6.339], [7.004, 3.055, 12.164], [1.618, 2.688, 5.498], [0.97, 7.788, 8.7], [1.357, 6.223, 8.876], [8.236, 0.223, 10.368], [4.386, 8.223, 7.424], [0.089, 2.554, 12.538], [6.209, 0.022, 7.343], [9.661, 0.69, 9.731], [0.701, 8.116, 7.166], [10.209, 9.089, 5.147], [0.56, 4.088, 10.285], [3.385, 3.862, 11.479], [6.171, 10.5, 5.713], [0.667, 1.459, 7.603], [8.484, 6.421, 10.001], [3.403, 2.23, 11.367], [4.244, 7.506, 9.95], [5.818, 1.536, 5.252], [7.659, 10.104, 5.138], [1.819, 3.884, 7.854], [4.148, 8.184, 5.802], [5.887, 1.155, 8.453], [1.2, 8.951, 5.862], [4.926, 4.071, 5.699], [9.696, 1.158, 8.194], [5.078, 9.391, 5.212], [9.911, 5.054, 12.482], [6.4, 4.466, 11.688], [1.77, 10.483, 5.873], [5.759, 2.565, 7.662], [3.756, 5.658, 18.87], [4.112, 2.464, 24.332], [0.112, 9.467, 22.743], [6.485, 4.054, 21.024], [7.464, 4.567, 17.328], [5.111, 9.46, 20.651], [6.778, 7.713, 23.229], [9.309, 0.709, 20.88], [4.115, 5.962, 24.331], [2.969, 0.714, 24.754], [9.239, 4.249, 20.934], [5.411, 7.712, 24.701], [1.127, 5.799, 19.1], [0.114, 5.966, 22.743], [5.363, 9.466, 22.745], [8.913, 9.409, 19.209], [0.16, 4.213, 24.698], [7.888, 2.463, 22.94], [7.891, 5.964, 22.938], [2.386, 4.188, 19.342], [6.561, 7.945, 21.092], [1.02, 5.012, 14.852], [3.915, 4.085, 20.813], [4.959, 5.891, 20.577], [4.583, 3.706, 16.525], [1.245, 2.383, 19.229], [8.219, 4.214, 24.751], [-0.107, 5.996, 20.675], [5.36, 2.465, 22.745], [2.971, 7.714, 24.753], [6.915, 1.269, 14.082], [1.25, 7.717, 21.036], [0.109, 2.462, 22.74], [9.364, 2.462, 24.328], [2.968, 4.214, 24.756], [8.929, 5.998, 19.242], [5.41, 4.213, 24.701], [9.367, 9.463, 24.332], [3.79, 2.378, 18.85], [9.364, 5.962, 24.328], [0.162, 0.715, 24.7], [7.814, 4.33, 19.446], [1.527, 4.214, 23.227], [2.641, 9.465, 22.941], [2.419, 0.723, 19.527], [5.363, 5.963, 22.744], [6.541, 0.71, 20.997], [6.642, 9.714, 15.851], [1.253, 4.202, 21.097], [8.221, 0.716, 24.756], [4.114, 9.464, 24.33], [6.777, 0.714, 23.23], [6.456, 6.009, 19.352], [-0.081, 9.401, 20.645], [7.814, 7.678, 19.497], [2.027, 4.152, 17.246], [2.638, 2.465, 22.942], [2.642, 5.963, 22.941], [5.085, 2.438, 20.685], [5.411, 0.715, 24.702], [1.527, 0.713, 23.226], [5.15, 9.449, 17.345], [4.402, 7.76, 17.243], [7.889, 9.464, 22.947], [1.529, 7.714, 23.227], [1.912, 6.881, 16.751], [8.22, 7.711, 24.755], [0.162, 7.715, 24.699], [6.777, 4.214, 23.227], [9.246, 7.712, 20.959], [7.944, 0.686, 19.428], [10.316, 2.514, 20.675], [4.375, 0.791, 16.767], [9.107, 7.512, 12.198], [9.685, 5.58, 16.838], [5.126, 2.306, 17.346], [6.154, 5.964, 15.493], [3.379, 6.479, 14.315], [1.228, 9.652, 19.093], [6.391, 9.495, 18.924], [4.07, 7.723, 20.59], [2.597, 7.97, 13.689], [6.628, 2.016, 16.356], [8.818, 2.519, 19.215], [1.024, 8.188, 14.323], [3.572, 9.29, 14.21], [8.417, 0.606, 17.294], [8.647, 6.244, 14.552], [10.339, 1.824, 14.248], [1.283, 0.681, 21.159], [9.445, 2.931, 15.191], [7.735, 0.583, 15.67], [2.503, 7.695, 18.939], [0.91, 5.397, 16.496], [7.742, 5.977, 16.245], [1.339, 1.649, 14.993], [6.272, 2.339, 18.921], [7.648, 7.418, 17.265], [9.299, 0.266, 14.668], [3.956, 0.734, 20.917], [4.034, 5.868, 16.301]]}, "run_times": ["melt and quench of 2 cells with the learned potential PET-MAD, 64 runs (173 atoms): 2,677 to 6,083 s each on 4 vCPUs (AMD EPYC, Intel Xeon).", "r²SCAN relaxation in VASP, 128 runs (173 atoms): 1,698 to 10,120 s each on 16 vCPUs (AMD EPYC, Intel Xeon).", "HSE06 single point in VASP, 4 runs (173 atoms): 1,449 to 2,208 s each on 16 vCPUs (AMD EPYC, Intel Xeon)."]}